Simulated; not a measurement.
{"formula": "CeMgPd5P2", "space_group": "P4/mmm", "property": "optical response and colour of a metal", "method": {"name": "r²SCAN", "program": "dft", "known_error": "In our tests on 21 metals, its reflectance near 633 nm missed the measured one by 4 percentage points in the median, but by 19 to 28 in copper, TiN and AuAl₂, and in an earlier test by 38 in VN."}, "notes": ["The spectrum is that of independent particles, without local fields or spin–orbit coupling. The free electrons' damping isn't calculated, but taken as 0.1 eV. The transitions between bands are smeared by 0.1 eV, and their lifetimes, which would smooth peaks and dips, are left out.", "A reflectance is a flat surface's at normal incidence, and the colour is that of its mirror reflection in daylight. They and ε are means over polarisations. The film is free-standing and has that mean ε, and the sunlight is AM1.5G. The sphere is far smaller than the wavelength, and a value for a range is a mean over photon energy.", "These are the figures of the magnetic order that is given, and can change much with that order. The plasma energy and colour can be far off if the moments are false. Correlation, which makes the electrons of a narrow f band heavier, is left out, so the real plasma energies are probably lower. r²SCAN misplaces the f levels of Ce, so the transitions from or to them are unreliable.", "The lowest plasmon is taken as the first energy at which ε₁ rises through zero with an ε₂ under 2, or under 5 if that zero is sharp. The strongest peak of energy loss can lie far higher. Over 8 eV ε₁ often grazes zero, so the plasmon can be many eV wide, and another zero could have counted. Its energy hasn't been tested against measurement.", "The remaining notes are on the crystal's structure and ground state.", "r²SCAN leaves the 4f electron of trivalent Ce at the Fermi level, which can make an insulator a metal. A partly filled 4f shell has several states in r²SCAN, and a calculation can end in one that is up to 0.1 eV per atom above the lowest.", "r²SCAN can give a metal moments that are too large, or that the real one lacks, and can choose the wrong order."], "caution": "The crystal's structure or ground state is in some doubt; see the notes after the results.", "structure": {"cell": {"a": 4.118, "c": 8.608}, "sites": [["Ce", "1a", 0, 0, 0], ["Mg", "1b", 0, 0, 0.5], ["Pd", "1d", 0.5, 0.5, 0.5], ["Pd", "4i", 0, 0.5, 0.2778], ["P", "2h", 0.5, 0.5, 0.1322]], "relaxed_in": "r²SCAN", "starting_structure": "a guess, made by putting other elements into another crystal's structure, and relaxing or resizing it with learned potentials"}, "values": {"unscreened_plasma_energy_of_free_electrons_eV": 3.17, "least_unscreened_plasma_energy_over_polarisations_eV": 2.64, "polarisation_of_plasmon_and_onset": "across c", "lowest_plasmon_eV": 13.37, "interband_onset_eV": null, "reflectance_percent": {"450 nm": 51, "550 nm": 59, "633 nm": 64, "650 nm": 65}, "permittivity_at_633_nm": {"ε1": -9.8, "ε2": 23}, "interband_ε2": {"0.5 eV": 44, "0.75 eV": 37, "1 eV": 39, "1.25 eV": 38, "1.5 eV": 40, "2 eV": 21, "3 eV": 9.3, "5 eV": 6.1}, "plasmonic_quality_−ε1/ε2_at_633_nm": 0.43, "colour_CIELAB": {"L*": 82, "a*": 0, "b*": 8, "C*": 8}, "sunlight_absorbed_by_an_opaque_piece_percent": 40, "daylight_through_a_10_nm_film_percent": 25, "width_of_hyperbolic_range_eV": 0.0, "absorption_of_a_small_sphere_in_water_um2_per_um3": {"400 to 700 nm": 19, "700 to 1350 nm": 3.7}, "mean_interband_ε2_from_800_to_2500_nm": 40}, "ground_state": {"method": "r²SCAN", "program": "dft", "energy_above_hull_meV_per_atom": 0, "magnetic_order": "ferromagnetic", "kind_of_order_is_decided_in_this_method": false}, "notes_on_the_results": {"notes": ["The free electrons' plasma energy is 3.17 eV (3.4 across c and 2.6 along c). The plasmon is given for light polarised across c, where the crystal conducts best. That polarisation's ε₁ first rises through zero at 0.72 eV, but with an ε₂ of 35 that is too damped to count as a plasmon. The lowest zero that is sharp, or has little loss, is the plasmon at 13.37 eV.", "Up to 8 eV, the mean ε₂ of the transitions between bands has a local peak of 46 at 0.6 eV. For light polarised across c, the ε₂ of the transitions between bands is already over 1 at 0.3 eV, the lowest energy that is looked at, so no onset is given. A clear window, in which it stays under 1 just above the plasmon, is looked for only where the plasmon lies under 5 eV.", "At 633 nm, by axis, ε is −6.4 + 21i across c and −16 + 26i along c. Depending on the polarisation, it reflects 61% across c and 71% along c, a contrast of 10 points.", "The absorption of a small sphere of it in water has no strong, clear peak between 0.5 and 5 eV, but rises to 58 μm² per μm³ by 5 eV. The sphere's plasmon needs ε₁ near −3.5 and a small ε₂.", "From 7.08 eV to 8 eV, the highest that is looked at, ε₁ is negative for one polarisation and positive for another, and that is the widest of several such stretches. But to count as hyperbolic it has to be larger in size than ε₂ in both, and no such range is 0.05 eV wide. Within that stretch it comes nearest at 7.80 eV, where ε is 0.79 + 4.8i across c and −0.77 + 5.4i along c.", "The remaining notes are on the crystal's structure and ground state.", "The magnetic order is undecided, since the lowest states are too close to rank with confidence.", "The magnetic order is in doubt, since the runs that ranked the orders may have filled the orbitals differently."]}, "run_times": {"this_property": ["r²SCAN single point with independent-particle optics (9 atoms, 576 k-points, 82 empty bands, k·p interpolation between the k-points, spin-polarised): 49 min on 4 vCPUs (AMD EPYC)."]}}